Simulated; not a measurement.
{"title": "Mg dissolved in AuAl₂", "series": ["Guests in AuAl₂, on the Al site", "Guests in AuAl₂, on the Au site", "Mg in intermetallic compounds, on a host atom's site"], "method": "Plane-wave PAW DFT in our DFT code, in a neutral periodic cell of the ideal crystal, of fixed size, at 0 K, with no zero-point energy or spin–orbit coupling. The learned potential PET-MAD-S 1.6 proposed starting structures, and gives none of the values. r²SCAN relaxed them with quicker settings: a 2×2×2 k-mesh, a smearing of 0.2 eV, coarser grids, larger cores for a host's late metals, and plane waves that fade out around 390 eV. r²SCAN's energies are single points at those structures, on a 6×6×6 mesh (interpolated from a coarser one) with that cutoff at 450 eV and a search for lower electronic and magnetic states, and are extrapolated from a smearing of 0.1 eV to none. PBEsol, RPBE and optB86b-vdW gave single points on the coarse mesh, with spin only where r²SCAN has moments and with those structures stretched to each one's own lattice, and take r²SCAN's correction for the mesh.", "definitions": "A solution energy is that of putting one guest atom in the crystal, and is positive where that costs energy. The guest comes from hexagonal close-packed Mg. A removed host atom goes to a reservoir at either of two limits. Each is where the host meets that pure element (face-centred cubic Au; face-centred cubic Al) or, if that comes first, where the other element's vacancies cost nothing. Each method has its own limits, which are named as in r²SCAN. These are outer bounds, which ignore antisites, the host's other compounds and any that the guest would form. A relaxation volume is by how much the defect would swell a free crystal, from the cell's pressure. The strain energy is roughly what that swelling would take off the solution energy, and hasn't been taken off. A route's highest saddle includes the making of any vacancy, and so is its activation energy in equilibrium, along its easiest direction. Routes and sites that aren't listed aren't compared, and may be lower.", "known_errors": "These solution energies haven't been checked against measurements. In compounds, activation energies were on average 51% off the measured ones, and 9 of 10 were too high. That misses our mark for the values. In tests, a final mesh 1.6 times as dense moved 9 solution energies by 0.03 eV on average (0.9% of their size, and 0.06 eV at most). Cells of twice the size moved 15 solution energies by 0.05 eV on average (1.4% of their size, and 0.19 eV at most). VASP in our DFT code's place moved 9 solution energies by 0.01 eV on average (0.3% of their size, and 0.03 eV at most).", "host": {"name": "AuAl₂", "structure": "fluorite", "space_group": "Fm-3m (225)", "r²SCAN lattice constants, Å": [6.012, 6.012, 6.012], "r²SCAN bulk modulus, GPa": 118, "supercell": "96 sites, at least 12.02 Å from their images", "formation energy, eV per atom": {"r²SCAN": -0.48, "PBEsol": -0.45, "RPBE": -0.42, "optB86b-vdW": -0.44}, "r²SCAN mean Bader charges, e": {"Au": -3.81, "Al": 1.9}, "r²SCAN chemical potentials, in eV from the pure elements'": {"Au-rich": {"Au": 0.0, "Al": -0.73}, "Al-rich": {"Au": -1.45, "Al": 0.0}}}, "sites": {"on the Au site": {"solution energy, eV": {"against pure Au": {"r²SCAN": 3.16, "PBEsol": 3.08, "RPBE": 2.91, "optB86b-vdW": 2.93}, "Au-rich": {"r²SCAN": 3.16, "PBEsol": 3.08, "RPBE": 2.91, "optB86b-vdW": 2.93}, "Al-rich": {"r²SCAN": 1.7, "PBEsol": 1.73, "RPBE": 1.65, "optB86b-vdW": 1.61}}, "agreement": "r²SCAN, PBEsol, RPBE and optB86b-vdW put its value against pure Au from 2.91 to 3.16 eV, a spread of 8% of r²SCAN's value.", "in r²SCAN": {"guest's nearest atoms' distances, Å": {"Al": [2.72, 2.72, 2.72, 2.72, 2.72, 2.72, 2.72, 2.72]}, "guest's Bader charge, e": 1.37, "guest's Bader volume, Å³": 6.6, "guest's moment, μB": 0.0, "relaxation volume, Å³": 8.8, "those distances in the perfect crystal, Å": {"Al": [2.6, 2.6, 2.6, 2.6, 2.6, 2.6, 2.6, 2.6]}, "guest's distance from the site, Å": 0.0, "largest move of a host atom, Å": 0.12, "strain energy of the fixed cell, eV": 0.02, "atoms around the guest (x y z from it, Å)": "Al 1.57 1.57 1.57; Al -1.57 -1.57 -1.57; Al 1.57 1.57 -1.57; Al -1.57 1.57 1.57; Al -1.57 -1.57 1.57; Al 1.57 -1.57 -1.57; Al -1.57 1.57 -1.57; Al 1.57 -1.57 1.57"}}, "on the Al site": {"solution energy, eV": {"against pure Al": {"r²SCAN": 0.09, "PBEsol": 0.07, "RPBE": -0.03, "optB86b-vdW": -0.02}, "Au-rich": {"r²SCAN": -0.64, "PBEsol": -0.61, "RPBE": -0.66, "optB86b-vdW": -0.68}, "Al-rich": {"r²SCAN": 0.09, "PBEsol": 0.07, "RPBE": -0.03, "optB86b-vdW": -0.02}}, "agreement": "r²SCAN, PBEsol, RPBE and optB86b-vdW put its value against pure Al from -0.03 to 0.09 eV, a spread of 133% of r²SCAN's value, and differ on its sign.", "in r²SCAN": {"guest's nearest atoms' distances, Å": {"Au": [2.67, 2.67, 2.67, 2.67], "Al": [3.02, 3.02, 3.02, 3.02, 3.02, 3.02]}, "guest's Bader charge, e": 1.59, "guest's Bader volume, Å³": 6.0, "guest's moment, μB": 0.0, "relaxation volume, Å³": 4.6, "those distances in the perfect crystal, Å": {"Au": [2.6, 2.6, 2.6, 2.6], "Al": [3.01, 3.01, 3.01, 3.01, 3.01, 3.01]}, "guest's distance from the site, Å": 0.0, "largest move of a host atom, Å": 0.07, "strain energy of the fixed cell, eV": 0.0, "atoms around the guest (x y z from it, Å)": "Au -1.54 1.54 -1.54; Au -1.54 -1.54 1.54; Au 1.54 1.54 1.54; Au 1.54 -1.54 -1.54; Al -3.02 0.00 0.00; Al 0.00 0.00 -3.02; Al 0.00 3.02 0.00; Al 0.00 -3.02 0.00; Al 0.00 0.00 3.02; Al 3.02 0.00 0.00"}}}, "compared": {"Au-rich": {"lowest of these sites": {"r²SCAN": "Al site", "PBEsol": "Al site", "RPBE": "Al site", "optB86b-vdW": "Al site"}, "each route's highest saddle over the guest on its lowest site, eV": {"by Al vacancies": {"r²SCAN": 2.24, "PBEsol": 2.19, "RPBE": 1.74, "optB86b-vdW": 1.98}}}, "Al-rich": {"lowest of these sites": {"r²SCAN": "Al site", "PBEsol": "Al site", "RPBE": "Al site", "optB86b-vdW": "Al site"}, "each route's highest saddle over the guest on its lowest site, eV": {"by Al vacancies": {"r²SCAN": 2.96, "PBEsol": 2.87, "RPBE": 2.37, "optB86b-vdW": 2.64}}}}, "run_times": ["r²SCAN relaxation of the perfect supercell, in our DFT code (96 atoms): 43 s on 16 vCPUs (AMD EPYC).", "r²SCAN single points at the full cutoff, on the fine mesh with a search for lower electronic states, and on the coarse mesh, in our DFT code, 3 runs (96 atoms): 24 to 28 s each on one H100.", "single points in PBEsol, RPBE, optB86b-vdW, in our DFT code, 3 runs (96 atoms): 9 to 11 s each on one H100.", "relaxations of a reference crystal or molecule in each functional, in our DFT code, 8 runs (1 to 3 atoms): 5 to 15 s each on 8 vCPUs (AMD EPYC, Intel Xeon).", "a search for single sites' forms with the learned potential PET-MAD-S 1.6, which only proposes structures, 2 runs (96 atoms): 57 to 69 s each on 4 vCPUs (AMD EPYC).", "r²SCAN relaxations of one site, in our DFT code, 2 runs (96 atoms): 42 to 49 s each on 8 vCPUs (AMD EPYC 9755)."]}